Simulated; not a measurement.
{"formula": "GdBi2O4Cl", "space_group": "P4/mmm", "property": "lattice thermal conductivity", "of": {"temperature_K": 600}, "method": {"name": "the phonons' Boltzmann equation with three-phonon, four-phonon and isotope scattering but none by spins, and wave-like tunnelling between branches, on forces from r²SCAN", "program": "The DFT code, phono3py 4.13 and FourPhonon 1.3, with our own scripts for the force constants", "known_error": "In our test of r²SCAN near 300 K on 7 crystals with such strongly damped phonons, it was typically a factor of 1.4 from the measured value, and mostly too low. None of those was a metal or a magnet, or held hydrogen."}, "notes": ["The conductivity is a mean over directions, for the perfect lattice as it is at 0 K, whether or not that survives to this temperature.", "The force constants were fitted to the forces in 48 randomly displaced supercells, with Born charges found by perturbation theory with PBEsol, on the crystal as relaxed in that.", "The forces are those of the antiferromagnetic state that was calculated, at 0 K. Heat that the spins carry is left out, and so is their scattering of phonons. That scattering would lower the lattice's part, above all where the spins are disordered. In our test at 300 K, MnF₂, MnO and MnTe, and NiO and Fe₂O₃ with a U, came out at 0.7 to 1.4 times their measured conductivities, but Cr₂O₃ at 3.4 times.", "The strongest bonds set the cubic forces' share, which says little of a loosely held atom.", "The carriers' medians are weighted by the heat that each mode carries, and that of the free path needn't be the product of the other two. These medians follow whichever modes still carry the heat, so more scattering can raise them.", "The carriers' speed along a direction is only its part that way, and the figures that name no direction are of the mean.", "Branches are counted from the lowest at each wavevector.", "The phonons' mesh has 1,575 wavevectors, and a listed mode's share of the heat is that of all its equivalent wavevectors together. The modes nearest Γ also stand for the longer waves that the mesh misses, so their shares, and those of the lowest frequencies, depend on the mesh.", "Tunnelling between branches is in the conductivity, and is left out of the shares of the heat and of the medians.", "The heat capacity and the diffusivity too are the vibrations' alone.", "Wavevectors q are in the reciprocal axes of the conventional cell.", "The vibrations are calculated without spin–orbit coupling, which can shift them with such heavy atoms.", "The remaining notes are on the crystal's structure and ground state.", "The gap in r²SCAN is typically 20 to 30% too narrow, by our tests.", "With spin–orbit coupling a gap in r²SCAN is usually too narrow, so it needn't be nearer the real one than the gap without.", "r²SCAN can choose the wrong magnetic order, or give one to a crystal that really has none."], "caution": "Some of these results are doubtful; see the notes after them.", "values": {"conductivity_W_per_m_K": 3.0, "conductivity_by_axis_W_per_m_K": {"a": 4.2, "b": 4.2, "c": 0.6}, "isotopically_pure_conductivity_W_per_m_K": 3.0, "conductivity_in_100_nm_grains_W_per_m_K": 2.6, "conductivity_by_axis_within_one_100_nm_grain_W_per_m_K": {"a": 3.6, "b": 3.6, "c": 0.54}, "frequency_below_which_heat_is_carried_in_100_nm_grains_cm-1": {"50%": 69, "90%": 336}, "percent_of_heat_by_the_lowest_three_branches_in_100_nm_grains": 60, "lattice_thermal_diffusivity_mm2_per_s": 1.3, "isochoric_heat_capacity_MJ_per_m3_K": 2.33, "heat_carriers": {"median_free_path_nm": 9.8, "median_speed_km_per_s": 2.1, "median_lifetime_ps": 4.8, "percent_of_heat_capacity_that_carries_half_the_heat": 3.1}, "heat_carriers_along_the_best_direction": {"median_speed_km_per_s": 2.0, "median_lifetime_ps": 4.8, "percent_of_heat_capacity_that_carries_half_the_heat": 2.0}, "heat_carriers_along_the_worst_direction": {"median_speed_km_per_s": 0.91, "median_lifetime_ps": 11, "percent_of_heat_capacity_that_carries_half_the_heat": 0.39}, "frequency_below_which_heat_is_carried_cm-1": {"50%": 61, "90%": 326}, "percent_of_heat_by_frequency_cm-1": {"0 to 50": 38, "50 to 100": 37, "100 to 150": 6, "150 to 200": 2, "200 to 250": 1, "250 to 300": 3, "300 to 350": 6, "350 to 400": 3, "over 400": 3}, "percent_of_heat_by_branch": {"1": 20, "2": 26, "3": 19, "4": 6, "5": 4, "6": 1, "7 to 24": 24}, "modes_that_carry_the_most_heat": [{"branch": 2, "at": "q = (1/15, 0, 0)", "equivalent_wavevectors": 4, "frequency_cm-1": 18, "speed_km_per_s": 3.0, "lifetime_ps": 50, "percent_of_heat": 2.6}, {"branch": 3, "at": "q = (1/15, 0, 0)", "equivalent_wavevectors": 4, "frequency_cm-1": 26, "speed_km_per_s": 4.5, "lifetime_ps": 15, "percent_of_heat": 1.7}, {"branch": 3, "at": "q = (1/15, 1/15, 1/7)", "equivalent_wavevectors": 8, "frequency_cm-1": 41, "speed_km_per_s": 4.3, "lifetime_ps": 10, "percent_of_heat": 1.6}, {"branch": 2, "at": "q = (1/15, 0, 1/7)", "equivalent_wavevectors": 8, "frequency_cm-1": 20, "speed_km_per_s": 2.8, "lifetime_ps": 22, "percent_of_heat": 1.5}, {"branch": 3, "at": "q = (1/15, 1/15, 0)", "equivalent_wavevectors": 4, "frequency_cm-1": 41, "speed_km_per_s": 4.7, "lifetime_ps": 15, "percent_of_heat": 1.5}, {"branch": 2, "at": "q = (2/15, 1/15, 1/7)", "equivalent_wavevectors": 16, "frequency_cm-1": 32, "speed_km_per_s": 2.7, "lifetime_ps": 14, "percent_of_heat": 1.4}, {"branch": 3, "at": "q = (1/15, 0, 1/7)", "equivalent_wavevectors": 8, "frequency_cm-1": 28, "speed_km_per_s": 3.9, "lifetime_ps": 9.4, "percent_of_heat": 1.3}, {"branch": 2, "at": "q = (2/15, 1/15, 0)", "equivalent_wavevectors": 8, "frequency_cm-1": 31, "speed_km_per_s": 2.8, "lifetime_ps": 18, "percent_of_heat": 1.0}], "heat_capacity_weighted_anharmonic_linewidth_percent_of_frequency": 6.9, "cubic_forces_at_classical_thermal_displacements_percent_of_harmonic": 21, "four_phonon_percent_of_heat_carrying_phonons_scattering": 15, "tunnelling_percent_of_conductivity": 11}, "structure": {"cell": {"a": 3.885, "c": 9.02}, "sites": [["Gd", "1a", 0, 0, 0], ["Bi", "2h", 0.5, 0.5, 0.2787], ["O", "4i", 0, 0.5, 0.157], ["Cl", "1b", 0, 0, 0.5]], "relaxed_in": "r²SCAN", "starting_structure": "a measured one from the Crystallography Open Database"}, "ground_state": {"method": "r²SCAN", "program": "dft", "energy_above_hull_meV_per_atom": 0, "magnetic_order": "antiferromagnetic"}, "notes_on_the_results": {"notes": ["The conductivity would be 22% higher without four-phonon scattering, and unchanged in the relaxation-time approximation.", "Our own correction for the longest sound waves, which phono3py's mesh samples poorly, gives 5% of the conductivity.", "The grains' walls are taken to scatter every phonon. The conductivity in grains includes 0.34 W/(m K) of tunnelling, which was calculated again with the walls' scattering added to the modes' widths. The values by axis within one grain include tunnelling.", "Tunnelling isn't calculated again for the mean values without four-phonon scattering and with one isotope of each element, but is held at 0.34 W/(m K).", "By the fitted force constants, the lowest optical mode at Γ is 56 cm⁻¹, moving the atoms mostly perpendicular to c, with 96% of its kinetic energy on Bi; and the lowest mode of the waves that double the cell, at Z, is 21 cm⁻¹, moving the atoms mostly perpendicular to c, with 70% of its kinetic energy on Bi and 22% on Gd. Under 40 cm⁻¹ the fit can be off by tens of cm⁻¹, and can hide a weak instability. A mode can be low because its atoms are heavy, so these shares needn't show which atom is held most loosely.", "At 600 K its phonons are strongly damped. Heat then also shifts their frequencies, which is left out, and can change the value by a third or more.", "A separate calculation of its harmonic spectrum, by frozen waves, found no imaginary mode at its own wavevectors."]}, "run_times": {"this_property": ["Drawing of randomly displaced supercells: 2 s on 4 vCPUs (AMD EPYC).", "r²SCAN single point, 52 runs (spin-polarised): from 26 s (64 atoms, 6 k-points) to 1.7 min (80 atoms, 12 k-points) on 16 vCPUs (AMD EPYC), summing to 41 min.", "PBEsol single point (16 atoms, 36 k-points, spin-polarised): 10 s on 4 vCPUs (AMD EPYC).", "PBEsol relaxation (16 atoms, 36 k-points, spin-polarised, 6 steps): 17 s on 4 vCPUs (AMD EPYC).", "PBEsol relaxation (16 atoms, 147 k-points, spin-polarised, 2 steps): 9 s on 16 vCPUs (AMD EPYC).", "PBEsol single point with band energies (16 atoms, 147 k-points, bands at 49 k-points, spin-polarised): 18 s on 16 vCPUs (AMD EPYC).", "PBEsol single point with band energies (16 atoms, 147 k-points, bands at 4 k-points, spin-polarised): 17 s on 4 vCPUs (AMD EPYC).", "PBEsol DFPT permittivity and Born charges with their ground state (16 atoms, 100 k-points, 240-point k-mesh for the field's response in a reduced basis, spin-polarised): 4.2 min on 16 vCPUs (AMD EPYC).", "phono3py and FourPhonon, phonon Boltzmann transport with three-phonon scattering and randomly sampled four-phonon processes, after a fit of force constants to given forces (8 atoms, 1,575 three-phonon q-points): 5.1 min on 16 vCPUs (AMD EPYC).", "Together these used 14 vCPU-hours."]}}